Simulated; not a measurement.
{"material": "amorphous In₅₅Ga₄₅ oxide", "family": "amorphous oxide semiconductors", "design": {"base": "In", "second": "Ga", "second_percent": 45, "third": null, "third_percent": 0, "fourth": null, "fourth_percent": 0}, "nominal_atomic_percent": {"Ga": 18.0, "In": 22.0, "O": 60.0}, "method": "One cell of this glass, which learned potentials quenched from the melt and DFT then relaxed. One cell's values scatter about the glass's. Springs kept the hot anions from pairing. So fast a quench leaves more disorder than a real glass has, and the composition may really crystallise or unmix. VASP then calculated the cells in r²SCAN+rVV10 at one k-point, without spin. A cell counts as relaxed if no force is over 0.15 eV/Å. A learned potential proposes how the ions follow a strain or a field, and directions in which it slides are pinned. That can leave one cell's modulus a fifth too high. The moduli are Voigt's averages, an upper bound. Neighbours are counted within 1.32 times the cation's usual distance to its three nearest anions, and their means are over the cations. The mean bond length averages each kind of bond's median. The formation energy is from the elements' crystals and molecules, whose runs had their own cutoff and k-meshes, with no correction. The electrons' responses are plain r²SCAN's. ε∞ is from our DFT code, by perturbation theory on a 3×3×3 mesh, with the cells as VASP had relaxed them. The ions' part of κ is VASP's, with Born charges from a finite field at one k-point. The spectrum is VASP's, of independent electrons on a 3×3×3 mesh, with the empty bands raised by HSE06's shift. Tauc's line is fitted where α is 30,000 to 200,000 per cm, and no gap is given where it ends well below the cells' lowest transitions. The index is at 633 nm, from our DFT code's ε∞, with that spectrum's dispersion.", "check_against_measurements": {"summary": "Against measurements on dense films and bulk glasses of oxides and oxynitrides, this method's mean error, and its root-mean-square error in a change, were: density 1% low and 5% (45 cases); Young's modulus 18% low and 21% (29 cases); index 1% high and 3% (34 cases); dielectric constant κ 3% low and 37% (76 cases); Tauc gap 13% low and 23% (31 cases, and 1 with no value). Over amorphous materials of all sorts, they were 1% high and 2% for 50 bond lengths, and 1% high and 13% for 53 coordination numbers. No formation energy or thermal conductivity was compared. Those cases had ε∞ from VASP's finite field at one k-point, so the index and κ with our DFT code's ε∞ haven't been compared with measurements.", "properties": {"density": {"bar": "met", "least_change_taken_as_resolved": "12%"}, "Young's modulus": {"bar": "missed, with an error in a change of 21% (23% among films), against a bar of 11% and 64% for predicting no change", "least_change_taken_as_resolved": "26%"}, "refractive index": {"bar": "missed, with an error in a change of 4.1% among films, against a bar of 3.5% and 19% for predicting no change", "least_change_taken_as_resolved": "7%"}, "dielectric constant κ": {"bar": "missed, with an error in a change of 37% (45% among films), against a bar of 15% and 90% for predicting no change", "least_change_taken_as_resolved": "57%"}, "mean bond length": {"bar": "missed, with an error in a change of 2.7% among films, against a bar of 2% and 22% for predicting no change", "least_change_taken_as_resolved": "4%"}, "mean coordination number": {"bar": "missed, with an error in a change of 13% (15% among films), against a bar of 10% and 69% for predicting no change", "least_change_taken_as_resolved": "17%"}}}, "atoms_in_the_cell": {"Ga": 18, "In": 22, "O": 60}, "density_g_per_cm3": 6.545, "youngs_modulus_gpa": 132.901, "mean_coordination": 5.45, "mean_bond_length_angstrom": 2.069, "formation_energy_ev_per_atom": -1.895, "static_dielectric_constant": 16.165, "refractive_index": 2.125, "bulk_modulus_gpa": 122.161, "shear_modulus_gpa": 50.392, "electronic_dielectric_constant": 4.298, "hse06_gap_between_levels_at_gamma_ev": 2.469, "failures": [], "structure_from_the_learned_potential": {"cubic_cell_side_angstrom": 10.66, "positions_angstrom": {"Ga": [[1.342, 9.459, 10.009], [8.335, 8.653, 4.245], [8.942, 5.292, 4.475], [5.358, 8.837, 3.312], [1.679, 6.81, 0.638], [6.375, 6.322, 8.59], [8.713, 2.646, 3.467], [3.112, 9.851, 1.912], [3.254, 1.54, 10.284], [5.694, 0.873, 8.66], [3.984, 6.22, 2.731], [3.166, 1.609, 3.907], [9.25, 8.934, 1.06], [2.614, 0.696, 7.182], [3.396, 6.917, 8.478], [0.752, 7.639, 3.302], [8.255, 8.176, 7.496], [0.218, 2.585, 6.186]], "In": [[6.137, 8.589, 0.07], [7.419, 3.454, 10.581], [0.225, 10.6, 3.883], [5.111, 3.321, 2.352], [0.571, 3.574, 9.215], [6.02, 5.941, 5.482], [5.393, 9.118, 6.902], [8.979, 0.692, 9.664], [0.497, 1.636, 1.279], [9.611, 6.564, 9.47], [5.698, 2.31, 5.368], [4.285, 4.752, 10.395], [10.06, 4.738, 1.265], [8.143, 4.115, 7.317], [1.449, 4.603, 3.706], [7.047, 6.09, 2.127], [6.82, 0.497, 2.107], [8.163, 0.558, 6.313], [0.59, 6.068, 6.607], [3.203, 3.714, 6.934], [3.043, 8.208, 5.241], [0.217, 9.534, 6.806]], "O": [[6.983, 9.661, 3.527], [10.528, 6.226, 4.659], [7.319, 9.012, 6.177], [7.756, 7.788, 1.233], [7.689, 7.647, 9.193], [9.404, 9.872, 5.224], [5.151, 9.963, 1.453], [1.757, 2.518, 10.524], [1.51, 2.505, 7.652], [5.68, 9.71, 8.951], [3.902, 1.441, 8.53], [8.497, 5.304, 0.105], [3.094, 5.627, 1.217], [1.408, 10.29, 8.302], [7.824, 6.867, 4.119], [0.654, 5.442, 10.265], [9.845, 8.798, 2.868], [10.043, 4.913, 7.954], [6.676, 4.458, 8.784], [7.966, 10.231, 0.531], [3.17, 4.987, 8.654], [2.347, 7.792, 9.79], [1.516, 4.289, 5.826], [1.085, 8.795, 4.793], [2.752, 10.506, 0.196], [3.444, 1.799, 5.767], [10.508, 8.1, 10.58], [5.12, 7.815, 4.938], [7.241, 2.476, 1.929], [10.63, 10.572, 0.183], [0.561, 6.224, 2.144], [0.512, 3.431, 2.286], [9.606, 2.666, 10.384], [3.491, 9.785, 6.597], [8.545, 4.55, 2.81], [9.626, 1.159, 2.734], [4.509, 2.665, 0.36], [7.547, 6.355, 7.029], [7.574, 1.692, 4.617], [10.074, 7.665, 7.486], [5.228, 7.43, 2.109], [1.916, 8.391, 1.849], [7.571, 4.388, 5.349], [5.081, 4.095, 6.225], [2.28, 7.155, 6.957], [5.027, 1.53, 3.473], [9.245, 2.266, 7.215], [5.39, 5.181, 3.489], [9.02, 10.112, 7.966], [4.99, 7.031, 7.413], [5.075, 6.771, 9.903], [1.953, 0.688, 2.782], [3.723, 9.624, 3.662], [3.152, 3.385, 3.357], [6.13, 0.846, 6.841], [10.004, 3.405, 4.722], [5.993, 4.68, 0.96], [2.59, 6.507, 3.918], [0.865, 0.82, 5.767], [7.098, 1.697, 9.461]]}}, "structure_relaxed_by_dft": {"cubic_cell_side_angstrom": 10.635, "positions_angstrom": {"Ga": [[1.331, 9.429, 9.975], [8.316, 8.62, 4.247], [8.918, 5.265, 4.482], [5.338, 8.848, 3.3], [1.677, 6.79, 0.641], [6.358, 6.31, 8.572], [8.701, 2.648, 3.441], [3.111, 9.828, 1.901], [3.255, 1.537, 10.262], [5.679, 0.889, 8.635], [3.97, 6.21, 2.723], [3.191, 1.528, 3.902], [9.239, 8.931, 1.051], [2.602, 0.704, 7.163], [3.399, 6.903, 8.46], [0.742, 7.603, 3.313], [8.247, 8.173, 7.493], [0.215, 2.587, 6.172]], "In": [[6.134, 8.584, 0.07], [7.391, 3.448, 10.567], [0.223, 10.566, 3.863], [5.084, 3.316, 2.341], [0.595, 3.575, 9.195], [6.004, 5.945, 5.477], [5.387, 9.123, 6.879], [8.959, 0.695, 9.628], [0.49, 1.629, 1.272], [9.588, 6.542, 9.433], [5.719, 2.346, 5.346], [4.284, 4.732, 10.349], [10.028, 4.723, 1.254], [8.108, 4.088, 7.315], [1.48, 4.562, 3.673], [7.021, 6.087, 2.142], [6.825, 0.513, 2.124], [8.155, 0.553, 6.291], [0.598, 6.043, 6.586], [3.194, 3.692, 6.917], [3.04, 8.19, 5.238], [0.235, 9.49, 6.781]], "O": [[6.979, 9.648, 3.522], [10.475, 6.262, 4.664], [7.302, 8.972, 6.148], [7.744, 7.772, 1.242], [7.654, 7.642, 9.186], [9.395, 9.843, 5.219], [5.133, 9.959, 1.459], [1.77, 2.535, 10.523], [1.512, 2.491, 7.642], [5.654, 9.698, 8.934], [3.891, 1.475, 8.497], [8.469, 5.292, 0.074], [3.086, 5.583, 1.214], [1.382, 10.284, 8.281], [7.777, 6.837, 4.13], [0.655, 5.43, 10.239], [9.827, 8.77, 2.864], [10.023, 4.878, 7.92], [6.617, 4.435, 8.77], [7.925, 10.213, 0.513], [3.128, 4.97, 8.631], [2.352, 7.782, 9.772], [1.514, 4.266, 5.793], [1.093, 8.78, 4.795], [2.743, 10.475, 0.177], [3.464, 1.787, 5.753], [10.492, 8.061, 10.559], [5.103, 7.813, 4.911], [7.237, 2.49, 1.916], [10.59, 10.532, 0.191], [0.569, 6.176, 2.151], [0.456, 3.396, 2.313], [9.597, 2.661, 10.365], [3.471, 9.753, 6.609], [8.518, 4.555, 2.795], [9.579, 1.129, 2.717], [4.541, 2.642, 0.35], [7.562, 6.32, 7.028], [7.574, 1.68, 4.598], [10.065, 7.635, 7.485], [5.2, 7.433, 2.089], [1.935, 8.35, 1.873], [7.517, 4.351, 5.344], [5.055, 4.111, 6.212], [2.269, 7.151, 6.949], [5.061, 1.522, 3.46], [9.222, 2.246, 7.212], [5.37, 5.166, 3.493], [8.998, 10.07, 7.95], [4.991, 7.017, 7.365], [5.025, 6.765, 9.865], [1.934, 0.677, 2.746], [3.707, 9.676, 3.688], [3.141, 3.317, 3.321], [6.121, 0.851, 6.81], [9.953, 3.431, 4.728], [5.971, 4.691, 0.962], [2.582, 6.478, 3.932], [0.869, 0.837, 5.727], [7.097, 1.716, 9.417]]}}, "run_times": ["r²SCAN response to a field in our DFT code, 4 runs (100 atoms): 26 to 33 s each on one H100."]}